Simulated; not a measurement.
{"formula": "LuNi", "space_group": "Pnma", "property": "relaxed structure and ground state", "method": {"name": "r²SCAN+D3", "program": "dft", "in_general": "The crystal is relaxed with density functional theory in a plane-wave PAW code, using r²SCAN+D3, with spin. That is r²SCAN, a meta-GGA functional, with the D3(BJ) correction for dispersion forces. DFT starts from a learned potential's guess (PET-MAD or PET-OMat) where that lies near the starting structure, and from the starting structure too where the guess goes far. A few collinear magnetic orders are tried wherever a moment survives, and the relaxation keeps the starting symmetry unless such an order lowers it. All this is at 0 K, for perfectly ordered crystals, without zero-point energy, spin–orbit coupling or a Hubbard U. D3 adds an attraction between pairs of atoms, whose strength goes by their elements and their numbers of neighbours. It is used with Becke–Johnson damping and without its three-body term. D4 has one, but its pair terms differ too, since they depend on charges and have other fitted numbers. In the binding between layers, chains or molecules, that difference outweighed the triples in about half of 38 crystals that we compared. For some elements the pairs' strength can change abruptly with the number of neighbours, which put steps of up to 75 meV per atom in the energies of their measured crystals as we scaled the cells. Such steps turned up with Cr, Mn, Fe, Co, Ni, Ge, Mo, Tc, Ru, Pd, In, Sn, W, Re, Tl and Pb, though seldom with some of them."}, "notes": ["The dispersion term of r²SCAN+D3 can change abruptly with an atom's number of neighbours. As we scaled measured crystals' cells, this put steps of up to 15 meV per atom in the energies of some with Ni. We didn't check this crystal or its elements' references for such a step. One could make its cell and energy wrong."], "structure": {"cell": {"a": 6.856, "b": 4.001, "c": 5.275}, "sites": [["Lu", "4c", 0.1793, 0.25, 0.1319], ["Ni", "4c", 0.0365, 0.25, 0.6267]], "relaxed_in": "r²SCAN+D3", "starting_structure": "a calculated one from the Materials Project", "before_relaxation": {"space_group": "Pnma", "cell": {"a": 6.887, "b": 4.015, "c": 5.297}, "sites": [["Lu", "4c", 0.1798, 0.25, 0.1321], ["Ni", "4c", 0.0355, 0.25, 0.626]]}}, "values": {"volume_Å3_per_atom": 18.09, "density_g_per_cm3": 10.72, "formation_energy_eV_per_atom": -0.45, "band_gap_eV": 0.0, "magnetic_order": "none"}, "notes_on_the_results": {"notes": ["Relaxed LuNi: space group Pnma, 8 atoms in the primitive cell, 18.09 Å³ per atom, 10.72 g/cm³", "Neighbours: Lu has 7 Ni (3 at 2.79, 3 at 2.80 and 1 at 2.84 Å) and 6 Lu (4 at 3.45 and 2 at 3.46 Å). Ni has 2 Ni at 2.46 Å (109° apart) and 7 Lu (3 at 2.79, 3 at 2.80 and 1 at 2.84 Å).", "Formation energy: −0.450 eV per atom, from hcp Lu (space group P6_3/mmc, ferromagnetic in r²SCAN+D3, unlike the real metal; the moments lower it by about 25 meV per atom) and ferromagnetic fcc Ni (space group Fm-3m).", "Magnetism: no moments. No lower state came from starting with parallel or opposed spins.", "Band gap (r²SCAN+D3): none, so it is a metal. The density of states at the Fermi level, averaged over about 0.1 eV, is 0.58 per eV per atom."]}, "run_times": {"this_calculation": ["r²SCAN+D3 single point, 10 runs (8 atoms): from 7 s (224 k-points, light settings) to 37 s (224 k-points, spin-polarised, light settings) on 4 vCPUs (AMD EPYC), summing to 3.6 min.", "r²SCAN+D3 single point, 2 runs (16 atoms, 128 k-points, spin-polarised, light settings): 14 to 21 s each on 16 vCPUs.", "r²SCAN+D3 relaxation (8 atoms, 280 k-points, 6 steps): 19 s on 16 vCPUs (AMD EPYC).", "r²SCAN+D3 single point with band energies (8 atoms, 280 k-points, bands at 270 k-points): 12 s on 16 vCPUs (AMD EPYC).", "s-dftd3, D3 dispersion energies at several volumes (8 atoms): 1 s on 4 vCPUs (AMD EPYC).", "Together these used 32 vCPU-minutes."]}}